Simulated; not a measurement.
{"formula": "Li4LaCu3F12", "space_group": "Im-3", "property": "magnetic ground state among collinear orders", "method": {"name": "r²SCAN+U (U = 3 eV on Cu)", "program": "dft", "known_error": "It can choose the wrong order, or give one to a crystal that really has none, and on three antiferromagnets of divalent Cu in our tests, r²SCAN with a U made the strongest coupling 1.3 to 1.9 times the measured one. Its competing phases and elements may have used any of our builds. Put on one zero, their energies agreed within 0.13 meV per atom in nine of ten, but about one magnetic run in fifty ended in another state."}, "notes": ["The moments are spins alone, and a site's is that within a sphere whose radius is about 0.4 of its atom's shortest bond."], "caution": "Some of these results are doubtful; see the notes after them.", "values": {"magnetic_order": "ferromagnetic", "kind_of_order_is_decided_in_this_method": false, "net_moment_μB_per_formula_unit": 2.0, "magnetisation_T": 0.11, "site_moments_μB": {"Cu": 0.55, "F": 0.03}, "spin_polarisation_at_fermi_level_percent": -100, "whole_band_gap_of_the_insulating_spin_eV": 5.6, "list_of_orders": [{"order": "parallel spins", "energy_meV_per_magnetic_atom": 0}, {"order": "spins opposed in all of the Cu–Cu pairs at 3.71 Å", "energy_meV_per_magnetic_atom": 0.1}, {"order": "spins opposed in 2/3 of the Cu–Cu pairs at 3.71 Å", "energy_meV_per_magnetic_atom": 0.2}, {"order": "spins opposed in 1/3 of the Cu–Cu pairs at 3.71 Å", "energy_meV_per_magnetic_atom": 0.3}]}, "structure": {"cell": {"a": 7.427}, "sites": [["Li", "8c", 0.25, 0.25, 0.25], ["La", "2a", 0, 0, 0], ["Cu", "6b", 0, 0.5, 0.5], ["F", "24g", 0, 0.1744, 0.2994]], "relaxed_in": "r²SCAN+U (U = 3 eV on Cu)", "starting_structure": "a calculated one from the Alexandria database"}, "ground_state": {"method": "r²SCAN+U", "program": "dft", "energy_above_hull_meV_per_atom": 37}, "notes_on_the_results": {"notes": ["By their coarse meshes of k-points, the list's energies can be several meV off.", "The polarisation is averaged over about 0.1 eV, and is negative since it favours the minority spin.", "The lowest calculated mixture of competing phases rests on the fitted energy of Cu, with which that metal's compounds are usually off by 0.1 eV for each of its atoms, and seldom by over 0.3. Alloys and other metal-rich compounds of Cu are left out in r²SCAN+U, and one of them might lower the mixture.", "The magnetic order is undecided, since the lowest states are too close to rank with confidence. One of them has opposed spins and no net moment, and the values are for another.", "This is the lowest state found from five collinear starts. The list's distances and energies, per Cu, are from rougher runs with fewer k-points, on the structure relaxed from parallel spins. With the full k-points, and relaxed only where that promised a gain, the best other state lies 0.1 meV per Cu higher. The list leaves out the state without moments, which lies at +501.", "The electrons with a U may settle in several states, and this is the lowest that a search found in this cell.", "The ground state's Fermi level lies less than 0.1 eV above a gap of about 2.9 eV, with 1 electron between them for every 20 atoms, and less than 0.1 eV below a gap of about 2.7 eV, with 2 holes between them for every 20 atoms. A functional without exact exchange, or a high symmetry, can spread out a carrier that the real crystal traps. It is a half-metal, with its gap in the majority spin.", "The crystal comes out as a metal with its U, which suits insulators: a U favours moments, and an order of charges or orbitals that would open a gap can be missed."]}}